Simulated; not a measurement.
{"formula": "AgCoO2", "space_group": "P6_3/mmc", "property": "barrier to an ion's migration", "of": {"ion": "Ag", "charge": 1, "mechanism": "vacancy", "path": "the easiest"}, "method": {"name": "r²SCAN+U (U = 2.3 eV on Co) in a supercell, on paths from nudged elastic bands in the learned potential PET-MAD", "program": "The DFT code, with UPET 0.3.1 and ASE 3.30 for the paths", "known_error": "For vacancies of singly charged cations in eleven crystals in our tests, plain r²SCAN missed measured barriers by 0.1 eV on average, and at worst by 0.3 eV."}, "notes": ["The barrier is the least energy, above the lowest form of one isolated vacancy, at which the hops that were found join into an endless path. The energy to make the vacancy, its binding to other defects, and zero-point motion are left out.", "The supercell has 72 atoms and repeats every 8.6 Å, with the crystal's lattice held. The vacancy is made by removing Ag⁺, against a uniform background charge, so no polaron goes with it.", "The potential's own figures and the size corrections come from structures that the learned potential PET-MAD relaxed and DFT didn't. The potential was trained on r²SCAN, and has no notion of charge.", "Each energy has its own size correction, for the strain between the defect and its periodic copies, which the potential finds in a cell of 288 atoms.", "The search follows a limited number of forms and hops, and can miss a lower path.", "Fixed settings of the search for hops, unless a run says otherwise: BFGS relaxes the defect's forms to 0.015 eV/Å or for 150 steps, whichever comes first. Each hop is first relaxed halfway along, in up to 5 of the roomiest ways past the atoms in between. Only hops that may bear on a barrier, and a few more, get a band, by one of those ways. Another way gets one only if its middle lies below that band's top, so a lower way can be missed. A band starts with 5 to 9 images between its ends, and has springs of 1 eV/Å² and the improved tangent. FIRE moves it to 0.3 eV/Å or for 25 steps, and then, with its top image climbing and looser limits for the others, to 0.04 eV/Å or for 80 steps. A band that passes a resting place is split there. A top image that hasn't settled is then moved on its own, by BFGS. A hop is given up if its ends relax to other places, if over 0.12 eV/Å is left on its top image, or if an atom jumps over 2.2 Å between images. In a larger cell BFGS relaxes each form and saddle to 0.01 eV/Å or for 110 steps, with a saddle kept from moving along its unstable mode, or along its band if none is found. It counts as lost there if its fastest atom's distance to one of its 4 nearest neighbours changes by over 0.3 Å. Any band still running 120 minutes into the search is stopped, and so is any relaxation at 180 minutes.", "Fixed settings of the denser bands in PET-MAD: up to 12 hops that still have no saddle, and may decide the easiest path or the barrier that was asked for, get such bands from two starts, and keep the lower. Those have 7 to 35 images between their ends, whatever number the run has set, and springs of 5 eV/Å². FIRE moves them whole for up to 250 steps, and only then do their top images climb, by BFGS. They are given up 220 minutes into the search, and in this potential the search's other two limits on time are 180 minutes longer than usual.", "Fixed settings of DFT's correction of a hop: it takes up to 10 quasi-Newton steps, which start from the potential's force constants and move no atom over 0.2 Å. They end once the next is predicted to change the energy by under 0.02 eV, or 0.06 after the last that is allowed, and that change is added. A saddle whose first forces reach 0.15 eV/Å (rms) is also tested by a step off it, if any step is left.", "The remaining notes are on the crystal's structure and ground state.", "r²SCAN+U puts Cu's and Ag's filled d levels too high, so such a compound's gap is typically 0.8 to 1.5 eV too narrow, and can close."], "values": {"barrier_eV": 0.62, "path_crosses_the_crystal": "in the ab plane", "hops_calculated_in_DFT": [{"between": "two Ag sites", "length_Å": 2.87, "direction": "along a", "saddle_above_the_lowest_form_eV": 0.62}], "neighbours_of_the_moving_ion": {"at_the_limiting_saddle": "4 O at 2.47 to 2.54 Å and 2 Co at 3.16 Å", "nearest_other_atom_there": "Ag at 2.66 Å", "nearest_O_there_had_they_not_moved": "2.51 to 2.58 Å", "nearest_O_when_it_is_on_its_lattice_site": "2 at 2.10 Å"}, "size_correction_in_the_barrier_eV": 0.05, "by_the_learned_potential_alone": {"barrier_eV": 0.71, "energies_along_the_limiting_hop_without_size_correction_eV": [0.0, 0.23, 0.56, 0.66, 0.57, 0.24, 0.0], "limiting_hop_bows_by_Å": 0.0}}, "structure": {"cell": {"a": 2.867, "c": 12.254}, "sites": [["Ag", "2c", "1/3", "2/3", 0.25], ["Co", "2a", 0, 0, 0], ["O", "4f", "1/3", "2/3", 0.0784]], "relaxed_in": "r²SCAN+U (U = 2.3 eV on Co)", "starting_structure": "a calculated one from the Materials Project"}, "ground_state": {"method": "r²SCAN+U", "program": "dft", "energy_above_hull_meV_per_atom": 0, "magnetic_order": "none"}, "notes_on_the_results": {"notes": ["On the potential's vacancy and saddle, r²SCAN+U found forces of 0.09 eV/Å (rms). Relaxing them in r²SCAN+U moved atoms by up to 0.07 Å. That took 1 step for the vacancy and 1 step for the saddle.", "No barrier is given for all three directions, since Ag's sites don't join up in all three directions by hops of up to 6.1 Å, the longest that the search follows.", "In the supercell the potential has 0.66 eV for the saddle that limits its own easiest path, and on the same structures, with no atom moved, a second potential, PET-OMat, has 0.70 eV."]}, "run_times": {"this_property": ["The learned potential PET-MAD, relaxations and nudged elastic bands for a vacancy's hops, then single points of the smaller cell in PET-OMat (71 atoms, at least 1 path, minima and saddles relaxed again with 287 atoms): 94 s on 16 vCPUs (Intel Xeon).", "The learned potential PET-MAD, finite-difference Hessian to precondition DFT's steps, 2 runs (71 atoms): 55 to 72 s each on 4 vCPUs (AMD EPYC).", "r²SCAN+U single point, 4 runs (71 atoms, 1 k-point, charged cell): 24 to 46 s each on 4 vCPUs (Intel Xeon), summing to 2.3 min.", "Together these used 43 vCPU-minutes."]}}